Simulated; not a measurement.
{"formula": "BiZn2VO6", "space_group": "P-1", "property": "point defect", "of": {"defect": "Pb on Bi's site"}, "method": {"name": "HSE06 supercell at one k-point, with the atoms held where r²SCAN left them after a search in PBEsol, and corrected for its size", "program": "VASP 6.6.1, with our DFT code for the band gap and the permittivities, and pydefect 0.10.1 for the correction", "known_error": "Only two deep acceptors' levels were checked, which were 0.06 and 0.13 eV deeper than measured; it binds localised holes less deeply than our study in r²SCAN, by up to 2 eV in the widest gaps."}, "notes": ["Charges from +1 to −1 were calculated, in a supercell of 80 atoms whose images lie 10.5 Å apart. There, at one mean-value k-point, away from Γ, VASP relaxed nine defect structures with PBEsol, and then, with r²SCAN, the best at each charge that the defect held. A relaxation stops, often at its first step in the second functional, once it is predicted to gain under 4 meV more in the first or 8 meV in the second, and that gain is counted. One that runs out of steps may have up to 50 meV left. The size correction (after Kumagai and Oba) uses a static permittivity of 12.7 to 18.4 by axis.", "Spin–orbit coupling is left out, and could move a level in the 6p shell of Pb by half an eV or more, though hardly one in its 6s shell.", "Only the nearest neighbours are listed, so longer bonds may be left out."], "caution": "Some of these results are doubtful; see the notes after them.", "values": {"host_band_gap_eV": 4.05, "stable_charges": [1, 0, -1], "transition_levels": [{"charges": "+1/0", "above_valence_band_eV": 1.26, "below_conduction_band_eV": 2.79}, {"charges": "0/-1", "above_valence_band_eV": 1.43, "below_conduction_band_eV": 2.62}]}, "structure": {"cell": {"a": 5.725, "b": 6.863, "c": 6.897, "alpha": 80.32, "beta": 79.11, "gamma": 80.56}, "sites": [["Bi", "2i", 0.2157, 0.2963, 0.2147], ["Zn", "2i", 0.2762, 0.9082, 0.5885], ["Zn", "2i", 0.2792, 0.3876, 0.6719], ["V", "2i", 0.2284, 0.8052, 0.1148], ["O", "2i", 0.009, 0.3131, 0.8941], ["O", "2i", 0.135, 0.6605, 0.6209], ["O", "2i", 0.1393, 0.9848, 0.279], ["O", "2i", 0.3373, 0.9058, 0.8823], ["O", "2i", 0.3581, 0.1904, 0.494], ["O", "2i", 0.4448, 0.6222, 0.1944]], "relaxed_in": "r²SCAN", "starting_structure": "a calculated one from the Materials Project"}, "ground_state": {"method": "r²SCAN", "program": "our DFT code", "energy_above_hull_meV_per_atom": 3, "magnetic_order": "none"}, "notes_on_the_results": {"notes": ["VASP then ran HSE06 on four of the defect's structures and on the perfect cell, with the atoms held. Those are the states that were stable in r²SCAN or might become so, and the hybrid hasn't tested any other charge. The valence-band top is the perfect cell's highest level, moved by r²SCAN's step from its k-point to the true top, and the gap of 4.0 eV is HSE06's by our DFT code. These values leave out spin–orbit coupling, which narrows the ground state's gap by 0.03 eV.", "As the Fermi level rises through the gap, the defect's charge goes from +1 to 0, then −1. (+1/0) lies 1.26 eV above the valence-band top and 2.79 eV below the conduction-band bottom. (0/−1) lies 1.43 eV above the valence-band top and 2.62 eV below the conduction-band bottom.", "Counting from the valence-band top, the study from r²SCAN's energies, in the same gap, has (+1/0) unsettled at 1.07 eV; (0/−1) at 1.40 eV. That study's energy at a charge of 0 isn't plain r²SCAN's, whose self-interaction tends to spread a carrier. The trapped hole's energy is taken from its orbital, as calculated in the same structure without that carrier.", "At a charge of −1, it has 4 O at 2.25 to 2.72 Å, where Bi had 4 O at 2.11 to 2.68 Å. At a charge of 0, with one unpaired electron and 61% of the atoms' spin on one O and one Pb, it has 5 O at 2.20 to 2.63 Å, where Bi had 5 O at 2.11 to 2.74 Å. At a charge of +1, it has 6 O at 2.10 to 2.46 Å, where Bi had 3 O at 2.11 to 2.21 Å.", "With self-interaction taken out, the study in r²SCAN traps a hole 1.40 eV from the valence-band top, at a charge of 0. Methods can differ by half an eV or more on such a carrier, even on one structure.", "The charge 0 is stable by only 0.08 eV, which is within this method's error, so it may not be stable at all. In such a compound of Bi and V, HSE06's gap may be too wide as well as too narrow, and the levels' depths err with it.", "The remaining notes are on the crystal's structure and ground state.", "Without spin–orbit coupling, a wide gap in r²SCAN of an oxide of Bi is typically within about 10% of the measured edge of absorption."]}, "run_times": {"this_property": ["Our DFT code, r²SCAN single point (20 atoms, 36 k-points): 10 s on 4 vCPUs (Intel Xeon Platinum 8488C).", "Our DFT code, HSE06 single point with band energies (20 atoms, 30 k-points, bands at 5 k-points): 3.4 min on 16 vCPUs (Intel Xeon).", "Our DFT code, r²SCAN single point with band energies (20 atoms, 80 k-points, bands at 4 k-points): 7 s on 16 vCPUs (Intel Xeon).", "Our DFT code, r²SCAN DFPT Γ-point phonons, permittivity and Born charges with their ground state (20 atoms, 36 k-points, further k-points of its own for the field's response): 37 s on 16 vCPUs (AMD EPYC).", "pydefect, finite-size charge corrections, 18 runs: 2 to 4 s each on 4 vCPUs, summing to 40 s.", "Its runs, timed or not, include those on the perfect crystal, and the semilocal search for the defect's structures."]}}